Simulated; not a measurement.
{"formula": "Sc6Fe2Ru", "space_group": "Immm", "property": "magnetic ground state among collinear orders", "method": {"name": "r²SCAN", "program": "dft", "known_error": "On metals of V to Ni other than oxides and halides in our tests, it told rightly whether a magnet has a net moment or is an antiferromagnet in 82 of 96, made strong magnets' net moments 14% too large on average, and gave moments to 13 of 22 that have no magnetic order. Its competing phases and elements may have used any of our builds. Put on one zero, their energies agreed within 0.13 meV per atom in nine of ten, but about one magnetic run in fifty ended in another state."}, "notes": ["The moments are spins alone, and a site's is that within a sphere whose radius is about 0.4 of its atom's shortest bond.", "A label such as Sc1 counts that element's sites, in the structure's order.", "r²SCAN puts the magnetic metals Cr, Fe and Co too low in energy beside many of their compounds, so one that has been made can seem unstable, most of all where that element is among its competing phases.", "Plain r²SCAN's moments in the antiferromagnetic metals that we tested were about right where the measured ones are large, but 1 to 2 μB too high where those are about 2 μB or less. Plain r²SCAN also gives moments, small or large, to many metals that have no magnetic order."], "caution": "Some of these results are doubtful; see the notes after them.", "structure": {"cell": {"a": 8.697, "b": 8.744, "c": 9.192}, "sites": [["Sc", "8l", 0, 0.1754, 0.2075], ["Sc", "8m", 0.325, 0, 0.2551], ["Sc", "8n", 0.3117, 0.2697, 0], ["Fe", "4e", 0.1353, 0, 0], ["Fe", "4g", 0, 0.3784, 0], ["Ru", "2b", 0, 0.5, 0.5], ["Ru", "2c", 0.5, 0.5, 0]], "relaxed_in": "r²SCAN", "starting_structure": "a calculated one from the Alexandria database"}, "values": {"magnetic_order": "antiferromagnetic", "kind_of_order_is_decided_in_this_method": false, "net_moment_μB_per_formula_unit": 0.0, "site_moments_μB": {"Sc1": [0.28, -0.28], "Sc2": [0.22, -0.22, 0.06, -0.06], "Sc3": [0.04, -0.04], "Fe1": [2.36, -2.36], "Fe2": [2.12, -2.12]}, "list_of_orders": [{"order": "the ground state's order (spins opposed in none of the Fe2–Fe2 pairs at 2.12 Å, none of the Fe1–Fe2 pairs at 3.52 Å and half at 5.68 Å)", "energy_meV_per_magnetic_atom": -1.1}, {"order": "parallel spins", "energy_meV_per_magnetic_atom": 0}, {"order": "spins opposed in none of the Fe2–Fe2 pairs at 2.12 Å, none of the Fe1–Fe2 pairs at 3.52 Å and all at 5.68 Å", "energy_meV_per_magnetic_atom": 17.0}, {"order": "spins opposed in all of the Fe2–Fe2 pairs at 2.12 Å, none of the Fe1–Fe2 pairs at 3.52 Å and half at 5.68 Å", "energy_meV_per_magnetic_atom": 94}]}, "ground_state": {"method": "r²SCAN", "program": "dft", "energy_above_hull_meV_per_atom": 85}, "notes_on_the_results": {"notes": ["By their coarse meshes of k-points, the list's energies can be several meV off.", "The magnetic order is undecided, since the lowest states are too close to rank with confidence. One of them has a net moment of 2.6 μB per formula unit, and the values are for another. Spins are parallel out to 5.56 Å, and opposed in half of the Fe1–Fe2 pairs at 5.68 Å and in all of the Fe1–Fe1 pairs at 6.34 Å.", "This is the lowest state found from 23 collinear starts. The list's distances and energies, per Fe, are from rougher runs with fewer k-points, on the structure relaxed from parallel spins. With the two compared states relaxed and with the full k-points, this state lies 4.0 meV per Fe below parallel spins. The list leaves out further states, from +59 up.", "In its magnetic order, a distortion strains the crystal by up to 0.5% and shifts atoms by up to 0.02 Å, which is averaged out in the structure that is given."]}}